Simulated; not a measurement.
{"formula": "ZrTa2Te6", "space_group": "C2/m", "property": "optical response and colour of a metal", "method": {"name": "r²SCAN+rVV10", "program": "dft", "known_error": "In our tests on 21 metals, its reflectance near 633 nm missed the measured one by 4 percentage points in the median, but by 19 to 28 in copper, TiN and AuAl₂, and in an earlier test by 38 in VN."}, "notes": ["The spectrum is that of independent particles, without local fields or spin–orbit coupling. The free electrons' damping isn't calculated, but taken as 0.1 eV. The transitions between bands are smeared by 0.1 eV, and their lifetimes, which would smooth peaks and dips, are left out.", "A reflectance is a flat surface's at normal incidence, and the colour is that of its mirror reflection in daylight. They and ε are means over polarisations. The film is free-standing and has that mean ε, and the sunlight is AM1.5G. The sphere is far smaller than the wavelength, and a value for a range is a mean over photon energy. The dip is the lowest clear local minimum from 390 to 750 nm, and its place is only rough.", "Local fields would change ε most for light polarised perpendicular to its layers.", "The lowest plasmon is taken as the first energy at which ε₁ rises through zero with an ε₂ under 2, or under 5 if that zero is sharp. The strongest peak of energy loss can lie far higher. Over 8 eV ε₁ often grazes zero, so the plasmon can be many eV wide, and another zero could have counted. Its energy hasn't been tested against measurement."], "values": {"unscreened_plasma_energy_of_free_electrons_eV": 3.41, "least_unscreened_plasma_energy_over_polarisations_eV": 1.66, "polarisation_of_plasmon_and_onset": "in the direction in which the crystal conducts best", "lowest_plasmon_eV": 17.95, "interband_onset_eV": null, "reflectance_percent": {"450 nm": 28, "550 nm": 30, "633 nm": 37, "650 nm": 39}, "permittivity_at_633_nm": {"ε1": 2.5, "ε2": 6.0}, "dip_in_reflectance": {"wavelength_nm": 500, "reflectance_percent": 27}, "interband_ε2": {"0.5 eV": 24, "0.75 eV": 21, "1 eV": 18, "1.25 eV": 11, "1.5 eV": 8.5, "2 eV": 5.8, "3 eV": 6.5, "5 eV": 11}, "colour_CIELAB": {"L*": 62, "a*": 6, "b*": 4, "C*": 8}, "sunlight_absorbed_by_an_opaque_piece_percent": 57, "daylight_through_a_10_nm_film_percent": 56, "width_of_hyperbolic_range_eV": 0.0, "absorption_of_a_small_sphere_in_water_um2_per_um3": {"400 to 700 nm": 17, "700 to 1350 nm": 8.2}, "mean_interband_ε2_from_800_to_2500_nm": 16}, "structure": {"cell": {"a": 15.192, "b": 3.78, "c": 9.489, "beta": 110.56}, "sites": [["Zr", "2a", 0, 0, 0], ["Ta", "4i", 0.3288, 0, 0.6585], ["Te", "4i", 0.0293, 0, 0.3165], ["Te", "4i", 0.3101, 0, 0.3567], ["Te", "4i", 0.3524, 0, 0.9688]], "relaxed_in": "r²SCAN+rVV10", "starting_structure": "a calculated one from the Alexandria database"}, "ground_state": {"method": "r²SCAN+rVV10", "program": "dft", "energy_above_hull_meV_per_atom": 42, "magnetic_order": "none"}, "notes_on_the_results": {"notes": ["The free electrons' plasma energy is 3.41 eV (4.1 at 44° from c, 3.9 along b and 1.7 at 23° from a). The plasmon is given for light polarised in the direction in which the crystal conducts best. That polarisation's ε₁ first rises through zero at 2.06 eV, but with an ε₂ of 6.2 that is too damped to count as a plasmon. The lowest zero that is sharp, or has little loss, is the plasmon at 17.95 eV.", "Up to 8 eV, the mean ε₂ of the transitions between bands has a local peak of 12 at 4.2 eV. For light polarised in the direction in which the crystal conducts best, the ε₂ of the transitions between bands is already over 1 at 0.3 eV, the lowest energy that is looked at, so no onset is given. A clear window, in which it stays under 1 just above the plasmon, is looked for only where the plasmon lies under 5 eV.", "At 633 nm, by axis, ε is −1.6 + 6.3i along b, −1.0 + 6.8i at 45° from c and 10 + 5.0i at 25° from a. Depending on the polarisation, the reflectance runs from 31 to 41%, a contrast of 11 points by the unrounded values.", "Between 0.5 and 5 eV, a small sphere of it in water absorbs with its most prominent peak at 1.97 eV, where its cross-section for each volume is 21 μm² per μm³ and ε is −1.5 + 6.3i for the polarisation that absorbs most. By 5 eV that cross-section has risen further, to 37. The sphere's plasmon needs ε₁ near −3.5 and a small ε₂.", "From 0.48 eV to 2.11 eV, ε₁ is negative for one polarisation and positive for another, and that is the widest of several such stretches. But to count as hyperbolic it has to be larger in size than ε₂ in both, and no such range is 0.05 eV wide. Within that stretch it comes nearest at 1.24 eV, where ε is −13 + 16i at 47° from c and 8.6 + 4.2i at 26° from a."]}, "run_times": {"this_property": ["r²SCAN+rVV10 single point with independent-particle optics (9 atoms, 288 k-points, 153 bands, k·p interpolation between the k-points): 55 s on 16 vCPUs (AMD EPYC)."]}}